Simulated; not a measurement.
{"formula": "RhAs", "space_group": "Pnma", "property": "Bader charges", "method": {"name": "r²SCAN, with Bader's analysis of the density", "program": "our DFT code", "known_error": "In our tests on over 100 crystals, our DFT code's and VASP's mean charges of an element differed by 0.01 e in the median, and by about 0.3 e at most, in perchlorates, where our DFT code's match a calculation with all the electrons."}, "notes": ["A Bader charge is not an oxidation state: in a salt it's usually smaller, and in an alloy it also counts how the atoms share the space.", "Our own script averages the atoms' charges, and gives any maximum of the density on a bond between two like atoms of a non-metal or metalloid to those atoms.", "Electrons between the atoms, as in an electride, count as an atom's unless the density has a maximum there."], "structure": {"cell": {"a": 5.674, "b": 3.613, "c": 6.091}, "sites": [["Rh", "4c", -0.0007, 0.25, 0.1954], ["As", "4c", 0.1969, 0.25, 0.586]], "relaxed_in": "r²SCAN", "starting_structure": "a measured one from the Crystallography Open Database"}, "values": {"mean_charges_e": {"Rh": -0.09, "As": 0.09}, "mean_basin_volumes_Å3": {"Rh": 15.4, "As": 15.9}}, "ground_state": {"method": "r²SCAN", "program": "our DFT code", "energy_above_hull_meV_per_atom": 23, "magnetic_order": "none"}, "run_times": {"this_property": ["Our DFT code, r²SCAN single point with Bader charges (8 atoms, 672 k-points): 32 s on 4 vCPUs (Intel Xeon)."]}}